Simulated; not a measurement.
{"material": "amorphous Sn₄₃Ga₃₆In₂₁ oxide", "nominal_atomic_percent": {"Ga": 13.26, "In": 7.73, "O": 63.17, "Sn": 15.84}, "how_its_cells_were_made": "The learned potential PET-MAD-S 1.6 cooled 6 melts of about 101 atoms (starting temperature 3400 to 3800 K) at 76 to 83 K/ps, with its pressure corrected to DFT's, to 45% of their starting temperature, and then to 300 K in a few ps. VASP, in r²SCAN+rVV10 without spin, then relaxed each glass's atoms and volume at 0 K. Springs kept the hot anions from pairing. So fast a quench leaves more disorder than a real glass has, and the composition may really crystallise or unmix.", "cell": "Number 1 of 6. One cell's values scatter about the glass's.", "atoms_in_the_cell": {"Ga": 14, "In": 8, "O": 65, "Sn": 16}, "structure": {"method": "A learned potential's quench, last relaxed in r²SCAN+rVV10 by our DFT code.", "cubic_cell_side_angstrom": 10.803, "positions_angstrom": {"Ga": [[4.71, 8.9, 0.56], [5.61, 0.87, 1.8], [8.87, 0.11, 1.26], [4.74, 7.02, 7.48], [3.1, 4.47, 6.13], [5.3, 2.72, 8.08], [1.18, 1.72, 7.02], [2.06, 0.48, 4.18], [5.9, 4.52, 5.78], [7.56, 5.79, 8.92], [8.37, 4.53, 1.28], [5.03, 1.62, 5.13], [7.68, 1.85, 10.03], [0.34, 5.89, 1.27]], "In": [[4.17, 10.41, 7.59], [3.25, 5.86, 1.52], [8.96, 5.72, 4.27], [4.15, 9.15, 3.79], [7.09, 8.21, 6.11], [0.84, 3.85, 4.05], [1.68, 0.26, 9.54], [6.8, 9.74, 9.51]], "O": [[2.13, 5.59, 7.41], [7.62, 0.69, 8.57], [10.03, 4.54, 0.48], [8.09, 9.03, 7.92], [2.3, 5.3, 4.56], [7.16, 3.11, 1.6], [9.34, 1.68, 0.24], [10.09, 4.46, 5.64], [2.89, 8.66, 0.24], [7.39, 3.01, 5.34], [8.77, 9.6, 10.53], [2.33, 9.92, 3.0], [3.74, 3.66, 7.95], [7.03, 0.58, 0.6], [1.8, 4.29, 1.97], [2.34, 9.13, 7.89], [1.71, 6.05, 10.61], [2.73, 1.05, 7.98], [8.67, 3.13, 8.99], [1.15, 0.27, 5.76], [4.53, 3.38, 5.24], [0.32, 7.18, 8.57], [8.62, 7.03, 9.83], [5.16, 8.77, 6.89], [10.47, 9.74, 7.55], [4.54, 5.76, 6.16], [4.5, 7.49, 2.08], [3.89, 4.63, 10.69], [6.59, 3.98, 7.48], [6.57, 6.75, 7.72], [2.66, 8.25, 5.15], [6.05, 1.43, 3.55], [3.82, 0.25, 4.88], [7.81, 6.23, 2.11], [6.37, 8.17, 0.1], [4.37, 2.24, 1.36], [0.51, 4.15, 8.58], [8.08, 10.19, 5.44], [1.86, 0.51, 0.75], [0.68, 9.24, 10.12], [0.17, 1.4, 8.63], [10.26, 7.51, 1.08], [8.89, 5.39, 7.61], [9.11, 3.88, 3.07], [10.39, 10.08, 2.05], [1.71, 2.92, 10.37], [7.09, 4.96, 10.57], [10.78, 5.8, 3.24], [1.61, 2.0, 3.25], [9.63, 1.8, 6.45], [5.9, 2.51, 9.82], [0.31, 7.13, 5.96], [3.79, 6.79, 9.02], [5.83, 8.07, 4.33], [1.69, 3.09, 5.93], [8.58, 7.7, 4.71], [4.78, 10.03, 9.65], [1.76, 7.3, 2.22], [7.92, 9.22, 2.29], [4.85, 10.08, 1.97], [0.21, 9.0, 4.37], [6.88, 5.47, 4.55], [8.83, 0.78, 3.1], [5.42, 1.25, 6.94], [5.08, 4.93, 2.25]], "Sn": [[1.34, 7.04, 4.18], [5.99, 6.53, 3.08], [1.26, 9.27, 1.43], [7.83, 2.41, 3.5], [1.1, 9.07, 6.26], [8.58, 3.46, 6.94], [10.47, 2.95, 9.93], [8.86, 0.1, 7.13], [0.11, 5.61, 7.24], [2.35, 2.37, 1.4], [2.51, 4.6, 9.22], [9.77, 8.54, 9.11], [2.1, 7.76, 9.41], [9.17, 9.53, 3.82], [5.55, 3.82, 0.56], [8.27, 7.84, 0.88]]}}, "density": {"method": "The volume that VASP's r²SCAN+rVV10 gave after the learned potential's quench.", "known_error": "It was 4% from the measured density (root mean square) in 45 oxide glasses and dense films.", "g_per_cm3": 6.37}, "thermal_conductivity": {"method": "Calculated by the harmonic theory of Allen and Feldman, in r²SCAN+rVV10 without spin, by our plane-wave PAW DFT code. That relaxed the cell's atoms again at its volume, to 0.003 eV/Å, and found its force constants by perturbation theory, at 500 eV and Γ. They were interpolated to 4×4×4 wavevectors, with the long-ranged forces of the Born charges. A mode's diffusivity sums its couplings to the others by the heat flux, and we gave that sum's delta function a Gaussian's standard deviation of 1.1 meV, which is four spacings of the lower half of the modes. The modes have Bose–Einstein statistics, and the structure is frozen at every temperature. Anharmonicity, the long free paths of sound waves, any electrons' heat and a film's interfaces are left out.", "known_error": "It usually reads low, and it failed its check on films. For about 55 bulk oxide glasses at room temperature, it gave a median 0.8 of the measured value, and 0.65 to 1.1 for eight in ten. About a quarter of those were measured as diffusivities, which we multiplied by our own heat capacities. For 19 oxide and nitride films the median was 0.8 too, but that range was 0.5 to 1.6, and it predicted the changes between one laboratory's films no better than assuming none. In–Zn and In–Ga–Zn oxides read 0.45 to 0.75, and no oxide of Hf or Zr could be checked. Other temperatures are nearly unchecked, and the cold values can be much lower still, as Si₃N₄'s was at 100 K.", "at_300_k_w_per_m_k": 0.855, "along_x_y_and_z_at_300_k_w_per_m_k": [0.864, 0.831, 0.87], "by_temperature_w_per_m_k": {"100 K": 0.461, "150 K": 0.619, "200 K": 0.727, "250 K": 0.803, "300 K": 0.855, "400 K": 0.92, "500 K": 0.955, "600 K": 0.976}}, "dielectric_response": {"method": "Perturbation theory in r²SCAN+rVV10 by our DFT code, on a shifted 2×2×2 mesh, with the ions' part from the harmonic modes at Γ. One soft mode can dominate that part in a cell.", "known_error": "These weren't themselves checked against measurements. In 356 oxide cells both constants were a median 2% above those of a method in VASP, whose static constant erred by about 25% against measured oxides. That one was 1.6 to 1.8 times too high for five of nine films with much La or Zr, and only 0.4 to 0.6 of the four highest measured constants, those of Nb₂O₅, SrTa₂O₆, LaLuO₃ and a bismuth borate.", "electronic_dielectric_constant": 4.15, "static_dielectric_constant": 14.6, "mean_born_charges_e": {"Ga": 3.12, "In": 3.31, "O": -2.08, "Sn": 4.07}}, "run_times": ["r²SCAN+rVV10 relaxation, perturbation theory with a field and Allen–Feldman sums in our DFT code (103 atoms): 719 s on 16 vCPUs (AMD EPYC)."]}